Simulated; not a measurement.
{"formula": "SrIrIn3", "space_group": "Pnma", "property": "Bader charges", "method": {"name": "r²SCAN, with Bader's analysis of the density", "program": "our DFT code", "known_error": "In our tests on over 100 crystals, our DFT code's and VASP's mean charges of an element differed by 0.01 e in the median, and by about 0.3 e at most, in perchlorates, where our DFT code's match a calculation with all the electrons."}, "notes": ["Sites are numbered by element in the order of the structure's list, and are given only where an element's atoms differ by 0.05 e or more.", "A Bader charge is not an oxidation state: in a salt it's usually smaller, and in an alloy it also counts how the atoms share the space.", "Our own script averages the atoms' charges, and gives any maximum of the density on a bond between two like atoms of a non-metal or metalloid to those atoms.", "Electrons between the atoms, as in an electride, count as an atom's unless the density has a maximum there.", "The values leave out spin–orbit coupling."], "values": {"mean_charges_e": {"Sr": 1.34, "Ir": -1.46, "In": 0.04}, "charges_of_unlike_sites_e": {"In1": 0.21, "In2": -0.16, "In3": 0.07}, "mean_basin_volumes_Å3": {"Sr": 20.7, "Ir": 26.2, "In": 25.5}}, "structure": {"cell": {"a": 9.166, "b": 4.513, "c": 11.943}, "sites": [["Sr", "4c", 0.195, 0.25, 0.0014], ["Ir", "4c", 0.1103, 0.25, 0.356], ["In", "4c", 0.0566, 0.25, 0.5818], ["In", "4c", 0.3572, 0.25, 0.7156], ["In", "4c", 0.3862, 0.25, 0.2856]], "relaxed_in": "r²SCAN", "starting_structure": "a calculated one from the Alexandria database"}, "ground_state": {"method": "r²SCAN", "program": "our DFT code", "energy_above_hull_meV_per_atom": 18, "magnetic_order": "none"}, "run_times": {"this_property": ["Our DFT code, r²SCAN single point with Bader charges (20 atoms, 192 k-points): 17 s on 16 vCPUs (AMD EPYC)."]}}